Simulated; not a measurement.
{"formula": "Ag3O", "space_group": "P-31m", "property": "relaxed structure and formation energy", "method": {"name": "r²SCAN", "program": "dft", "known_error": "On compounds other than oxides and halides in our tests, it missed measured formation enthalpies by 0.06 eV per atom and volumes by 1.6% on average."}, "notes": ["A learned potential took the relaxation's first steps, and DFT finished it. No distortion of lower symmetry was looked for, except any that an order of spins or orbitals brings, so the crystal may be unstable against one.", "The hull is built from a list of measured and predicted phases of these elements, in the same method. Most of those were relaxed by a learned potential and then loosely by DFT, which in a few left the potential's cell as it was.", "In our tests the cohesive energies of 22 transition metals missed by 0.4 eV per atom on average, and a compound carries its elements' errors in proportion.", "The states at the Fermi level are averaged over about 0.1 eV.", "The formation energy is relative to fcc Ag and O₂ molecules.", "Our list of phases has no other structure of this formula, so none was compared.", "r²SCAN puts Cu's and Ag's filled d levels too high, so such a compound's gap is typically 0.6 to 1.1 eV too narrow, and can close."], "values": {"formation_energy_eV_per_atom": -0.128, "energy_above_hull_meV_per_atom": 0, "cohesive_energy_eV_per_atom": 2.99, "band_gap_eV": 0.0, "states_at_fermi_level_per_eV_per_atom": 0.14, "unenhanced_sommerfeld_coefficient_mJ_per_K2_per_mol_of_atoms": 0.32, "density_g_per_cm3": 9.25, "volume_Å3_per_atom": 15.24, "magnetic_order": "none", "dimensions_of_bonding": 3, "is_polar": false, "nearest_neighbours_Å": {"Ag–O": 2.3}, "neighbours": {"Ag": "2 O at 2.30 Å (84° apart) and 11 Ag at 2.75 to 3.24 Å", "O": "6 Ag at 2.30 Å [OAg₆ octahedron, angles 87 to 96°]"}, "lowest_mixture_of_other_formulas": [{"formula": "Ag2O", "space_group": "Pn-3m", "share_of_atoms": 0.75, "formation_energy_eV_per_atom": -0.148, "structure_is_from": "the Materials Project"}, {"formula": "Ag", "share_of_atoms": 0.25}], "energy_above_that_mixture_meV_per_atom": -17}, "measured": ["Measured at an unlisted temperature: a = 5.318 Å and c = 4.951 Å (Journal of the Chemical Society. Chemical Communications, page 664, 1981; COD 7109278). The relaxed volume is 0.6% larger. In the measured cell, the relaxed fractional coordinates put every atom within 0.02 Å of its measured place.", "Measured: volume 15.16 Å³/atom (diffraction)."], "structure": {"cell": {"a": 5.321, "c": 4.973}, "sites": [["Ag", "6k", 0.3113, 0, 0.2795], ["O", "2c", "1/3", "2/3", 0]], "relaxed_in": "r²SCAN", "before_relaxation": {"source": "a measured one from the Crystallography Open Database", "space_group": "P-31m", "cell": {"a": 5.318, "c": 4.951}, "sites": [["Ag", "6k", 0.3108, 0, 0.2772], ["O", "2c", "1/3", "2/3", 0]]}}, "notes_on_the_results": {"notes": ["The relaxed crystal is itself among the listed phases, one from the Materials Project, and the Materials Project or the COD lists a sample in its space group.", "No lower state came from starting with parallel spins.", "It has no gap, as the valence and conduction bands overlap, by at least 0.36 eV."]}, "run_times": {"relaxation_and_ground_state": ["r²SCAN single point, 5 runs (8 atoms): from 5 s (7×7×7 k-mesh, light settings) to 18 s (7×7×7 k-mesh, spin-polarised, light settings) on 4 vCPUs (AMD EPYC), summing to 54 s.", "r²SCAN relaxation (8 atoms, 392 k-points, 4 steps): 8 s on 16 vCPUs (AMD EPYC).", "r²SCAN single point with band energies, 2 runs (8 atoms, 8×8×8 k-mesh): 6 s (bands at 249 k-points) and 24 s (bands at 758 k-points) on 16 vCPUs.", "r²SCAN single point with band energies, 2 runs (8 atoms, 8×8×8 k-mesh): 6 s (bands at 21 k-points) and 7 s (bands at 33 k-points) on 4 vCPUs (AMD EPYC).", "Together these used 15 vCPU-minutes."]}}